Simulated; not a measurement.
{"formula": "AuNbS3", "space_group": "P2_1/m", "property": "band gap", "method": {"name": "HSE06, without phonons or spin–orbit coupling, but for the values that name the coupling", "program": "dft", "known_error": "In our tests on 27 semiconductors to which it gave under 1 eV, HSE06 missed the measured gap by 0.2 eV on average."}, "notes": ["HSE06's band edges were sought on its k-mesh, at points where the ground state's bands lie at or near their edges, and where its own levels pointed to a narrower gap. So a place that symmetry doesn't fix is usually taken from those bands, and is only rough.", "The change that spin–orbit coupling makes to the gap is from HSE06 made self-consistent with it.", "Coordinates of k are in the reciprocal axes of the conventional cell."], "structure": {"cell": {"a": 7.474, "b": 3.288, "c": 9.065, "beta": 108.32}, "sites": [["Au", "2e", 0.0108, 0.25, 0.2969], ["Nb", "2e", 0.5323, 0.25, 0.8032], ["S", "2e", 0.3279, 0.25, 0.3338], ["S", "2e", 0.3235, 0.25, 0.9881], ["S", "2e", 0.7182, 0.25, 0.3275]], "relaxed_in": "r²SCAN+rVV10", "starting_structure": "a calculated one from the Alexandria database"}, "values": {"band_gap_eV": 0.53, "gap_type": "indirect", "valence_top_at": "zone-boundary point k = (0.5, 0, 0)", "conduction_bottom_at": "near k = (0.06, 0, 0.3)", "least_direct_gap_eV": 0.71, "least_direct_gap_at": "near k = (0.22, 0, 0.13)", "band_gap_with_spin_orbit_eV": 0.52, "least_direct_gap_with_spin_orbit_eV": 0.7}, "ground_state": {"method": "r²SCAN+rVV10", "program": "dft", "energy_above_hull_meV_per_atom": 83, "band_gap_eV": 0.16, "band_gap_with_spin_orbit_eV": 0.15, "magnetic_order": "none"}, "notes_on_the_results": {"notes": ["The coupling changes the ground state's gap by at most a third, and on average narrows its direct gaps by under a third of the least one, so the bands are taken not to be inverted by it."]}, "run_times": {"this_property": ["HSE06 single point with band energies, 10 runs (10 atoms): from 14 s (30 k-points, bands at 9 k-points) to 27 s (70 k-points, bands at 9 k-points) on 16 vCPUs (AMD EPYC), summing to 3.1 min.", "HSE06 single point, 3 runs (10 atoms): from 9 s (30 k-points) to 16 s (70 k-points) on 16 vCPUs (AMD EPYC), summing to 39 s.", "HSE06+SOC single point with band energies, 3 runs (10 atoms, 48 k-points): from 2.4 min (bands at 10 k-points) to 2.7 min (bands at 11 k-points) on 16 vCPUs (AMD EPYC), summing to 7.7 min.", "Together these used 3.1 vCPU-hours."]}}